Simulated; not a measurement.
{"formula": "NaTl2HoI6", "space_group": "R3", "property": "refractive index and optical absorption", "method": {"name": "r²SCAN+rVV10 by independent particles, moved to HSE06's gap, without excitons, local fields, phonons or spin–orbit coupling", "program": "our DFT code", "known_error": "We have no test with 4f electrons held in the core, and in our tests on 54 other crystals with direct gaps over 1.2 eV, it missed the refractive index measured below the gap by 3% on average."}, "notes": ["If p, d or f levels of Tl and I form a band edge, spin–orbit coupling mixes them, which can brighten a weak or forbidden transition, though not one that parity forbids. The 4f electrons of Ho are held in the core, so every transition from or to them is missing, and the real crystal can absorb light below these onsets.", "The onsets share the error of HSE06's gap. In our tests on ten halides of Tl or Pb, HSE06 without spin–orbit coupling missed the measured gap by 0.3 eV on average, either way.", "In our tests on five halides of Tl or Pb, HSE06's gap with the coupling was 0.4 to 1.0 eV narrower than the measured one.", "Coordinates of k are in the reciprocal axes of the conventional cell.", "The remaining notes are on the crystal's structure and ground state.", "Ho is calculated as trivalent, with its 4f electrons held in the core, so their moment and levels are left out. Its PAW file is pslibrary's, regenerated with an added f projector that was set by agreement with VASP.", "The gap in r²SCAN+rVV10 is usually too narrow, but the 4f levels that are left out, above all Pr's and Tb's, can really lie inside a wide gap, and make the real one narrower still.", "With spin–orbit coupling a gap in r²SCAN+rVV10 is usually too narrow, so it needn't be nearer the real one than the gap without.", "The ground state's values with spin–orbit coupling are our DFT code's without it, plus the changes that VASP finds in r²SCAN, since our DFT code can't add it with our PAW files that hold 4f electrons in the core."], "caution": "Some of these results are doubtful; see the notes after them.", "values": {"refractive_index_at_long_wavelengths": 2.1, "electronic_permittivity": 4.41, "refractive_index_at_589_nm": 2.2, "refractive_index_at_589_nm_by_polarisation": {"across c": 2.21, "along c": 2.16}, "birefringence_at_long_wavelengths": 0.048, "birefringence_at_589_nm": 0.059, "abbe_number": 16, "onset_of_direct_absorption_at_1_per_μm_eV": 4.11, "onset_above_band_gap_eV": 0.11, "onset_of_direct_absorption_at_10_per_μm_eV": 4.23, "direct_absorption_at_589_nm_per_μm": 0, "efficiency_of_an_ideal_solar_cell_0.5_μm_thick_by_direct_absorption_percent": 0.0}, "structure": {"cell": {"a": 8.362, "c": 20.437}, "sites": [["Na", "3a", 0, 0, 0], ["Tl", "3a", 0, 0, 0.2102], ["Tl", "3a", 0, 0, 0.7194], ["Ho", "3a", 0, 0, 0.5045], ["I", "9b", 0.0205, 0.6126, 0.2584], ["I", "9b", 0.0759, 0.3396, 0.0905]], "relaxed_in": "r²SCAN+rVV10", "starting_structure": "a calculated one from the Alexandria database"}, "ground_state": {"method": "r²SCAN+rVV10", "program": "our DFT code", "energy_above_hull_meV_per_atom": 27, "magnetic_order_without_4f_moments": "none"}, "notes_on_the_results": {"notes": ["Every transition is moved up by 0.53 eV, which makes the least direct gap 4.11 eV, as in HSE06. The band gap in HSE06 is 4.01 eV, and without phonons nothing is absorbed between the two.", "The transition across r²SCAN+rVV10's least direct gap, at a point near k = (0.23, 0.07, 0.07), is weak: its Kane energy 2|p|²/m is 0.25 eV, as a mean over polarisations (0.38 across c and 0.01 along c). The first transition at that point whose mean Kane energy is 1 eV or more lies 0.62 eV higher.", "The polarisations' onsets lie close together: their spread, from where one reaches 1 per μm to where all do, is 0.01 eV.", "Up to 11 eV, the mean ε₂, smoothed by 0.1 eV, has peaks of 7.5 at 5.5 eV and 4.3 at 9.0 eV.", "Spin–orbit coupling, which is left out, narrows the least direct gap by an estimated 0.39 eV, and may move the onsets by as much.", "The remaining notes are on the crystal's structure and ground state.", "The ground state's band edges weren't searched for again with spin–orbit coupling, so its gap with that may be too wide."]}, "run_times": {"this_property": ["Our DFT code, HSE06 single point with band energies (10 atoms, 16 k-points, bands at 5 k-points): 1.7 min on 16 vCPUs (Intel Xeon).", "Our DFT code, r²SCAN+rVV10 single point with independent-particle optics (10 atoms, 50 k-points, 148 bands, k·p interpolation between the k-points): 1.9 min on 4 vCPUs (Intel Xeon).", "Our DFT code, r²SCAN+rVV10 single point with independent-particle optics (10 atoms, 50 k-points, 1 k-point for the optics, 37 empty bands): 86 s on 4 vCPUs (Intel Xeon).", "Together these used 41 vCPU-minutes."]}}